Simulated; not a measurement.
{"formula": "Tm2S3", "space_group": "Ia-3", "property": "relaxed structure and ground state", "method": {"name": "PBE0", "program": "our DFT code", "in_general": "The crystal is relaxed with density functional theory in our DFT code, a plane-wave PAW code, using PBE0, a hybrid functional with a quarter of exact exchange, with spin. DFT starts from a learned potential's guess (PET-MAD or PET-OMat) where that lies near the starting structure, and from the starting structure too where the guess goes far. A few collinear magnetic orders are tried wherever a moment survives, and the relaxation keeps the starting symmetry unless such an order lowers it. All this is at 0 K, for perfectly ordered crystals, without zero-point energy, spin–orbit coupling, a Hubbard U or long-range dispersion forces. Here r²SCAN relaxes each crystal first and searches its magnetic orders. PBE0 then relaxes it again on a coarser k-mesh, and its energy is corrected to the usual mesh by the change that r²SCAN shows between the two. In HSE06, where we tested it, that leaves an error of about 2 meV per atom in an insulator, and up to 20 in a metal. Where both functionals give a crystal no moments and a gap of over 0.15 eV, and r²SCAN shows that the coarser mesh displaces its structure, that is corrected in the same way.", "caveats": ["Tm's empty 4f level may really lie below the conduction band, and narrow the gap.", "PBE0 is meant for wide gaps. In our tests, those that it put under 5 eV were 0.5 eV too wide on average, though ZnO's and AgCl's were a little too narrow.", "Holding 4f in the core can leave false steps in formation energy against La and Lu, which keep it in the valence. We haven't measured them in PBE0. A frozen 4f shell overstates the lanthanides' contraction. In our r²SCAN tests against measured cells, insulators' volumes were typically 2% too large with Pr or Nd and 1 to 2% too small with Dy to Tm, against 0.5% too large with Y, La or Lu.", "Our PAW files hold the 4f electrons of Tm in the core, as those of a trivalent ion, so its 4f moments and levels are left out unless a method treats that shell by name."]}, "notes": ["Tm is calculated as trivalent, with its 4f electrons held in the core, so their moment and levels are left out. Its PAW file is pslibrary's, regenerated by Quantum ESPRESSO 7.5's atomic code with an added f projector that was set by agreement with VASP."], "structure": {"cell": {"a": 12.498}, "sites": [["Tm", "8a", 0, 0, 0], ["Tm", "24d", 0.2977, 0, 0.25], ["S", "48e", 0.0896, 0.143, 0.6334]], "relaxed_in": "PBE0", "starting_structure": "a measured one from the Crystallography Open Database", "before_relaxation": {"space_group": "Ia-3", "cell": {"a": 12.489}, "sites": [["Tm", "8a", 0, 0, 0], ["Tm", "24d", 0.2978, 0, 0.25], ["S", "48e", 0.0891, 0.1438, 0.6334]]}}, "values": {"volume_Å3_per_atom": 24.4, "density_g_per_cm3": 5.91, "band_gap_eV": 3.9, "least_direct_gap_eV": 3.9, "magnetic_order_without_4f_moments": "none"}, "measured": ["Measured at an unlisted temperature: a = 12.489 Å (Zhurnal Neorganicheskoi Khimii 35, 869, 1990; COD 1537163). The relaxed volume is 0.2% larger. In the measured cell, the relaxed fractional coordinates put every atom within 0.02 Å of its measured place."], "notes_on_the_results": {"notes": ["Relaxed Tm₂S₃: space group Ia-3, 40 atoms in the primitive cell, 24.40 Å³ per atom, 5.91 g/cm³", "Neighbours: Tm1 has 6 S at 2.69 Å [TmS₆ octahedron, angles 83 to 97°]. Tm2 has 6 S (2 at 2.69, 2 at 2.70 and 2 at 2.71 Å). S has 4 Tm (2 at 2.69, 1 at 2.70 and 1 at 2.71 Å).", "Formation energy: −2.336 eV per atom, from hcp Tm (space group P6_3/mmc, with weak antiferromagnetic 5d moments in PBE0) and orthorhombic S₈ (space group Fddd).", "Holding 4f in the core can leave false steps in formation energy against La and Lu, which keep it in the valence. We haven't measured them in PBE0. A frozen 4f shell overstates the lanthanides' contraction. In our r²SCAN tests against measured cells, insulators' volumes were typically 2% too large with Pr or Nd and 1 to 2% too small with Dy to Tm, against 0.5% too large with Y, La or Lu. Tm's empty 4f level may really lie below the conduction band, and narrow the gap.", "Magnetism: no moments. Tm's 4f moment is left out, since its 4f electrons are held in the core.", "r²SCAN had relaxed the crystal to 24.34 Å³ per atom.", "Band gap (PBE0): 3.90 eV, direct, at Γ. On this structure r²SCAN's gap is 2.65 eV, and direct. PBE0 is meant for wide gaps. In our tests, those that it put under 5 eV were 0.5 eV too wide on average, though ZnO's and AgCl's were a little too narrow."]}, "run_times": {"this_calculation": ["The learned potential PET-OMat, first guess at the structure, which DFT may not use (40 atoms): 7 s on 4 vCPUs (Intel Xeon).", "Our DFT code, r²SCAN single point, 3 runs (40 atoms): from 16 s (3×3×3 k-mesh, spin-polarised) to 18 s (4×4×4 k-mesh) on 16 vCPUs (AMD EPYC), summing to 51 s.", "Our DFT code, r²SCAN single point (40 atoms, 2×2×2 k-mesh): 10 s on 4 vCPUs (AMD EPYC).", "Our DFT code, r²SCAN relaxation (40 atoms, 3×3×3 k-mesh, 4 steps): 17 s on 16 vCPUs (AMD EPYC).", "Our DFT code, PBE0 relaxation (40 atoms, 2×2×2 k-mesh, 4 steps): 9.0 min on 32 vCPUs (Intel Xeon).", "Our DFT code, r²SCAN single point with band energies, 2 runs (40 atoms, 3×3×3 k-mesh): 21 s (bands at 2 k-points) and 26 s (bands at 8 k-points) on 16 vCPUs (Intel Xeon).", "Our DFT code, PBE0 single point (40 atoms, 3×3×3 k-mesh): 2.1 min on 32 vCPUs (Intel Xeon).", "Together these used 6.4 vCPU-hours."]}}